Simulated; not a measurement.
{"formula": "ScGe2TaO8", "space_group": "I-4m2", "property": "Seebeck coefficient against doping and temperature", "of": {"carriers": "electrons"}, "method": {"name": "Boltzmann equation at a constant relaxation time, on r²SCAN's bands with spin–orbit coupling", "program": "The DFT code and BoltzTraP2 26.3.1", "known_error": "In our only tests with gaps over 1 eV in r²SCAN, on three oxides and TiCoSb, whose gaps reach 2.2 eV, it fell short of all 14 measured coefficients, typically by a third."}, "notes": ["BoltzTraP2 interpolated the bands from 136 k-points that symmetry leaves distinct, and misses further points near the edges by about 1 meV.", "Each mass is that of one parabolic band with as many electrons and the same conductivity or Seebeck coefficient.", "The values without an axis are for grains of all orientations side by side.", "While one sign of carrier conducts, the coefficient depends on how the relaxation time changes with energy, and not on its length. The second set of values has scattering in proportion to the density of states, which in doped crystals missed measurements by more, nearly always falling short, and sometimes had the wrong sign.", "Doping only moves the Fermi level in the static crystal's bands, which is crude at 10²¹ per cm³. Phonon drag and polarons are left out, and whether the crystal can be so doped or so heated isn't calculated.", "The remaining notes are on the crystal's structure and ground state.", "In a wide-gap oxide of Ti, V, Nb, Ta, Mo or W, the gap in r²SCAN is typically 0 to 15% below the measured edge of absorption, by our tests."], "caution": "Some of these results are doubtful; see the notes after them.", "values": {"net_doping_per_cm3": [1e+18, 1e+19, 1e+20, 1e+21], "seebeck_coefficient_microvolt_per_K": {"300 K": [-645, -447, -255, -102], "600 K": [-740, -541, -345, -160], "900 K": [-780, -582, -384, -189]}, "seebeck_coefficient_with_scattering_by_density_of_states_microvolt_per_K": {"300 K": [-579, -382, -190, -47], "600 K": [-674, -476, -281, -108], "900 K": [-730, -532, -335, -149]}, "seebeck_coefficient_by_axis_microvolt_per_K": {"a": {"300 K": [-654, -457, -264, -108], "600 K": [-748, -550, -353, -166], "900 K": [-786, -587, -389, -193]}, "c": {"300 K": [-617, -419, -227, -75], "600 K": [-707, -509, -313, -131], "900 K": [-754, -555, -358, -166]}}, "conductivity_over_relaxation_time_1e18_per_ohm_m_s": {"300 K": [0.013, 0.13, 1.3, 12], "600 K": [0.011, 0.11, 1.1, 10], "900 K": [0.0093, 0.093, 0.92, 8.5]}, "conductivity_over_relaxation_time_by_axis_1e18_per_ohm_m_s": {"a": {"300 K": [0.015, 0.15, 1.5, 14], "600 K": [0.013, 0.13, 1.3, 12], "900 K": [0.011, 0.11, 1.1, 11]}, "c": {"300 K": [0.011, 0.11, 1.0, 6.6], "600 K": [0.0069, 0.069, 0.67, 5.2], "900 K": [0.0049, 0.049, 0.48, 4.1]}}, "fermi_level_above_the_conduction_band_bottom_eV": {"300 K": [-0.13, -0.07, 0.0, 0.1], "600 K": [-0.32, -0.2, -0.08, 0.06], "900 K": [-0.54, -0.36, -0.18, 0.02]}, "conductivity_mass_in_electron_masses": {"300 K": [2.1, 2.1, 2.1, 2.4], "600 K": [2.5, 2.5, 2.5, 2.8], "900 K": [3.0, 3.0, 3.1, 3.3]}, "seebeck_mass_in_electron_masses": {"300 K": [3.2, 3.2, 3.3, 3.7], "600 K": [3.4, 3.4, 3.4, 3.3], "900 K": [3.1, 3.1, 3.1, 2.9]}, "highest_power_factor_over_relaxation_time_1e10_W_per_m_K2_s": {"300 K": 12, "600 K": 26, "900 K": 30}, "doping_at_that_power_factor_per_cm3": {"300 K": 7e+20, "600 K": 9e+20, "900 K": 1e+21}, "seebeck_coefficient_at_that_power_factor_microvolt_per_K": {"300 K": -122, "600 K": -168, "900 K": -189}, "gap_of_these_bands_eV": 4.33}, "structure": {"cell": {"a": 6.572, "c": 6.209}, "sites": [["Sc", "2a", 0, 0, 0], ["Ge", "2b", 0, 0, 0.5], ["Ge", "2c", 0, 0.5, 0.25], ["Ta", "2d", 0, 0.5, 0.75], ["O", "8i", 0.1965, 0, 0.3125], ["O", "8i", 0.3163, 0, 0.9526]], "relaxed_in": "r²SCAN", "starting_structure": "a calculated one from the Alexandria database"}, "ground_state": {"method": "r²SCAN", "program": "dft", "energy_above_hull_meV_per_atom": 76, "magnetic_order": "none"}, "notes_on_the_results": {"notes": ["The bands have a gap of 4.33 eV, against a gap of 4.36 eV without spin–orbit coupling.", "Within 0.3 eV of their bottom, the conduction bands have minima at the zone-boundary point k = (0.5, 0.5, 0) (2 valleys). Here k is in the reciprocal axes of the conventional cell. Valleys with a barrier of under 15 meV between them count as one.", "The highest power factor is sought among the dopings of 10¹⁷ to 10²¹ per cm³ that give the coefficient the carriers' own sign, and leave the Fermi level within 0.5 eV of the gap. At 900 K it is still rising at one of those limits."]}, "run_times": {"this_property": ["r²SCAN+SOC single point with band energies, 2 runs (12 atoms, 4×4×4 k-mesh): 14 s (bands at 36 k-points) and 48 s (bands at 136 k-points) on 16 vCPUs (Intel Xeon).", "r²SCAN+SOC single point with band energies (12 atoms, 4×4×4 k-mesh, bands at 4 k-points): 22 s on 4 vCPUs (Intel Xeon).", "BoltzTraP2, band interpolation and Boltzmann transport (12 atoms, 24 bands, 136 irreducible k-points): 15 s on 4 vCPUs (Intel Xeon).", "BoltzTraP2, band interpolation and search for valleys (12 atoms, 24 bands, 136 irreducible k-points): 3 s on 4 vCPUs (Intel Xeon).", "Together these used 19 vCPU-minutes."]}}